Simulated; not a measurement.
{"formula": "MoRh6Ir2", "space_group": "C2/m", "property": "optical response and colour of a metal", "method": {"name": "r²SCAN", "program": "dft", "known_error": "In our tests on 21 metals, its reflectance near 633 nm missed the measured one by 4 percentage points in the median, but by 19 to 28 in copper, TiN and AuAl₂, and in an earlier test by 38 in VN."}, "notes": ["The spectrum is that of independent particles, without local fields or spin–orbit coupling. The free electrons' damping isn't calculated, but taken as 0.1 eV. The transitions between bands are smeared by 0.1 eV, and their lifetimes, which would smooth peaks and dips, are left out.", "A reflectance is a flat surface's at normal incidence, and the colour is that of its mirror reflection in daylight. They and ε are means over polarisations. The film is free-standing and has that mean ε, and the sunlight is AM1.5G. The sphere is far smaller than the wavelength, and a value for a range is a mean over photon energy.", "The lowest plasmon is taken as the first energy at which ε₁ rises through zero with an ε₂ under 2, or under 5 if that zero is sharp. The strongest peak of energy loss can lie far higher. Over 8 eV ε₁ often grazes zero, so the plasmon can be many eV wide, and another zero could have counted. Its energy hasn't been tested against measurement."], "structure": {"cell": {"a": 8.571, "b": 3.818, "c": 8.12, "beta": 108.63}, "sites": [["Mo", "2a", 0, 0, 0], ["Rh", "4i", 0.0007, 0, 0.672], ["Rh", "4i", 0.3334, 0, 0.1088], ["Rh", "4i", 0.336, 0, 0.4493], ["Ir", "4i", 0.3361, 0, 0.7776]], "relaxed_in": "r²SCAN", "starting_structure": "a calculated one from the Alexandria database"}, "values": {"unscreened_plasma_energy_of_free_electrons_eV": 5.1, "least_unscreened_plasma_energy_over_polarisations_eV": 4.5, "polarisation_of_plasmon_and_onset": "in the direction in which the crystal conducts best", "lowest_plasmon_eV": 9.3, "interband_onset_eV": null, "reflectance_percent": {"450 nm": 73, "550 nm": 76, "633 nm": 77, "650 nm": 77}, "permittivity_at_633_nm": {"ε1": -28, "ε2": 42}, "interband_ε2": {"0.5 eV": 267, "0.75 eV": 142, "1 eV": 91, "1.25 eV": 70, "1.5 eV": 59, "2 eV": 40, "3 eV": 21, "5 eV": 5.1}, "plasmonic_quality_−ε1/ε2_at_633_nm": 0.66, "colour_CIELAB": {"L*": 90, "a*": 0, "b*": 2, "C*": 2}, "sunlight_absorbed_by_an_opaque_piece_percent": 21, "daylight_through_a_10_nm_film_percent": 8, "width_of_hyperbolic_range_eV": 0.0, "absorption_of_a_small_sphere_in_water_um2_per_um3": {"400 to 700 nm": 6.7, "700 to 1350 nm": 1.7}, "mean_interband_ε2_from_800_to_2500_nm": 111}, "ground_state": {"method": "r²SCAN", "program": "dft", "energy_above_hull_meV_per_atom": 31, "magnetic_order": "none"}, "notes_on_the_results": {"notes": ["The free electrons' plasma energy is 5.10 eV (5.4 at 9° from a, 5.4 along b and 4.5 nearly perpendicular to the ab plane). The plasmon is given for light polarised in the direction in which the crystal conducts best. With the transitions between bands, the lowest plasmon lies at 9.30 eV, where that polarisation's ε₁ rises through zero and ε₂, with the free electrons' part, is 1.9.", "For light polarised in the direction in which the crystal conducts best, the ε₂ of the transitions between bands is already over 1 at 0.3 eV, the lowest energy that is looked at, so no onset is given. A clear window, in which it stays under 1 just above the plasmon, is looked for only where the plasmon lies under 5 eV.", "The absorption of a small sphere of it in water has no strong, clear peak between 0.5 and 5 eV, but rises to 57 μm² per μm³ by 5 eV. The sphere's plasmon needs ε₁ near −3.5 and a small ε₂."]}, "run_times": {"this_property": ["r²SCAN single point with independent-particle optics (9 atoms, 540 k-points, 162 bands, k·p interpolation between the k-points): 4.9 min on 4 vCPUs (AMD EPYC)."]}}